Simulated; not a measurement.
{"material": "amorphous SiO₂/largely crystalline HfO₂ with an oxide layer of 75% Cs and 25% Ga", "family": "dipole layers between amorphous silica and largely crystalline hafnia", "design": {"dopant": "Ga", "codopant": "Cs", "share": 75}, "added_cations_1e14_per_cm2": {"Cs": 5.44, "Ga": 1.81}, "method": "Learned potentials made this structure. NEP89 quenched the two films, and PET-MAD relaxed them, and then, with every mass set to 25 u, melted the middle of the stack at 5000 K, held it at 3200 K for 4.5 ps, cooled it to 1400 K in 9 ps and then to 100 K, and relaxed it. r²SCAN at 500 eV (PAW, Γ point, dipole correction) then relaxed it for up to 12 steps, towards 0.12 eV/Å. Atoms tagged 0 stayed where the potentials put them, and those tagged 2 moved as one body. The undoped stacks' and crystalline oxides' values were calculated beforehand in the DFT code, with the same PAW files. A threshold shift is the vacuum step of a blank, which is the same stack with a layer of HfO₂, less this stack's.", "check_against_measurements": "This method missed its check: for six elements, differences between mean shifts were 0.32 V off, where 0.25 was allowed and predicting no change gives 0.44. That supports a large change's direction, and not its size. The other quantities are unchecked. No measured shift was compared for Cs. No measured shift was compared for Ga.", "limits": "There is no silicon channel, gate metal or fixed charge, and the layer was put at the interface by hand. The potentials have no explicit long-range electrostatics. PET-MAD's energies favour large dipoles more than r²SCAN's do, so it probably exaggerates differences between layers. The slab's free faces can set its gap. The melt's height is fixed by an assumed volume for each oxide, which the added thickness mostly repeats.", "note": "This is one small glass. Its step scatters from glass to glass by 0.6 to 1.2 V, depending on the layer, so only the mean of many is a prediction. A state's shares are as the DFT code divides it among the atoms, and another division would give other shares.", "zero_of_the_shifts": "The blank only adds HfO₂ to HfO₂, which should shift nothing, yet its vacuum step lies 0.26 ± 0.05 V from that of the stack with no layer, for an unknown cause. So the zero of these shifts is unsure by about that much, and those from the blank were mostly more negative than the measured ones.", "threshold_shift_of_all_cells_V": {"mean": -1.679, "standard_error": 0.126, "cells": 123, "mean_from_the_stack_with_no_layer": -1.419}, "r2SCAN": {"vacuum_step_hafnia_less_silica_eV": -1.791, "slab_gap_eV": 3.594, "highest_filled_state_shares": {"Si": 0.06, "O": 0.93, "Hf": 0.0, "Cs": 0.01, "Ga": 0.0}, "lowest_empty_state_shares": {"Si": 0.0, "O": 0.41, "Hf": 0.57, "Cs": 0.02, "Ga": 0.0}, "threshold_shift_V": 0.318, "largest_force_left_eV_per_angstrom": 0.466, "dopants": {"Cs": {"effective_coordination_number": 6.39, "oxygen_bond_angstrom": 3.163, "share_of_its_oxygens_on_Si": 0.63, "share_of_its_oxygens_on_Hf": 0.33}, "Ga": {"effective_coordination_number": 3.63, "oxygen_bond_angstrom": 1.826, "share_of_its_oxygens_on_Si": 0.0, "share_of_its_oxygens_on_Hf": 0.83}}, "Si_O_Si_bridges": 47, "oxygens_on_one_Si": 3, "O_O_bonds": 0}, "structure_from_the_learned_potentials": {"cell_angstrom": [10.5, 10.5, 30.0], "elements": "Si Si O O O O O Si O O Si O O O Si O O O Si O O Si Si O O O O Si O O O O Si O Si O Si O Si O O O O O Si O Si Si Si O O Si Si O O O O O O Si O O O O O Si O Si Si O Si O O O O Hf O Hf Hf Hf O O O O O O Hf Hf Hf O O O Hf Hf Hf O O O O O Hf O O O O Hf Hf O O Hf O Hf O O O Hf Hf O O O Hf Hf O O Hf O Hf Hf O Hf O Hf O O O O O O O O O O O O O Cs Cs O O O Ga Cs Cs Ga Cs O O Cs", "tags": "00011101010000001100100100011011000111101101111110000000010110110001011022212212211211211212211211212222111122221212121212111122212211111111222211111111111111", "positions_angstrom": [[7.484, 8.54, 6.21], [7.099, 0.85, 6.198], [1.597, 6.34, 5.867], [7.548, 1.57, 12.591], [5.501, 4.45, 12.097], [8.194, 10.179, 11.34], [4.735, 9.194, 8.876], [1.837, 9.492, 11.495], [6.748, 2.186, 5.332], [9.818, 2.423, 11.452], [2.865, 2.581, 6.334], [6.34, 3.605, 7.442], [8.898, 7.745, 6.256], [1.711, 3.65, 5.898], [1.023, 4.974, 6.509], [5.766, 0.5, 7.098], [3.004, 4.932, 12.799], [7.986, 4.122, 12.016], [5.43, 6.338, 5.973], [4.28, 2.982, 5.694], [6.562, 2.415, 10.528], [6.027, 9.98, 8.348], [9.657, 0.68, 8.028], [9.278, 2.879, 14.069], [5.428, 6.012, 7.588], [2.886, 7.628, 7.824], [1.308, 4.886, 8.111], [3.924, 4.012, 11.948], [0.993, 6.357, 10.592], [9.919, 5.189, 6.317], [6.658, 0.201, 9.605], [10.225, 6.396, 13.153], [6.574, 5.019, 8.225], [10.076, 2.051, 8.823], [5.82, 3.424, 5.901], [1.538, 2.844, 10.19], [6.916, 0.862, 11.149], [3.882, 2.401, 12.469], [0.251, 7.118, 11.873], [6.456, 7.503, 5.543], [3.639, 1.27, 10.121], [9.946, 4.505, 9.754], [7.07, 8.876, 7.758], [1.396, 8.238, 12.418], [6.667, 3.915, 11.102], [6.586, 4.934, 9.821], [8.692, 2.742, 12.627], [4.023, 0.992, 11.678], [9.518, 9.618, 10.622], [3.097, 2.569, 7.934], [2.08, 8.963, 5.738], [1.762, 10.338, 6.568], [2.645, 7.499, 6.219], [8.332, 1.097, 7.218], [2.472, 10.2, 8.012], [7.482, 9.965, 5.398], [10.321, 6.966, 8.268], [2.584, 8.803, 10.232], [4.007, 6.961, 5.53], [0.422, 5.721, 9.227], [2.89, 10.45, 12.275], [2.395, 1.121, 5.814], [9.473, 9.937, 9.044], [3.801, 3.89, 10.28], [0.201, 0.15, 6.898], [9.241, 6.435, 7.146], [7.943, 5.784, 7.838], [10.439, 2.976, 10.08], [3.154, 8.936, 8.746], [9.606, 8.057, 11.084], [3.009, 2.672, 9.546], [5.884, 4.93, 5.245], [5.605, 4.128, 22.738], [5.607, 7.629, 22.732], [8.132, 0.635, 22.932], [0.082, 7.655, 20.574], [8.13, 7.633, 22.929], [4.348, 0.628, 24.315], [5.277, 0.625, 20.622], [9.598, 4.131, 24.327], [2.878, 7.625, 22.922], [2.757, 9.511, 17.263], [4.255, 2.446, 20.761], [0.358, 0.641, 22.734], [4.266, 9.294, 20.777], [3.625, 0.614, 19.282], [4.35, 4.126, 24.321], [7.886, 2.585, 19.276], [2.843, 9.143, 19.238], [5.638, 2.38, 24.695], [6.738, 2.47, 21.082], [0.354, 4.128, 22.744], [9.598, 7.632, 24.316], [8.038, 5.892, 19.566], [0.084, 4.115, 20.586], [3.199, 2.374, 24.75], [1.498, 9.422, 20.954], [9.455, 2.23, 20.538], [0.39, 9.383, 24.678], [6.682, 4.24, 19.061], [1.767, 9.379, 23.211], [0.356, 7.627, 22.734], [2.882, 0.631, 22.925], [3.2, 9.376, 24.736], [1.476, 5.868, 21.123], [0.223, 0.638, 20.63], [5.354, 4.137, 20.627], [6.689, 7.537, 19.044], [8.449, 5.886, 24.749], [9.602, 0.632, 24.319], [5.609, 0.638, 22.736], [1.763, 2.378, 23.224], [1.459, 7.501, 19.128], [5.638, 9.379, 24.683], [1.452, 4.236, 19.129], [7.014, 5.881, 23.221], [2.817, 2.581, 19.215], [8.13, 4.132, 22.941], [3.977, 7.47, 19.018], [3.2, 5.881, 24.747], [5.37, 7.607, 20.621], [7.017, 9.383, 23.219], [1.502, 2.341, 20.962], [9.453, 9.548, 20.508], [7.889, 9.202, 19.234], [6.745, 0.643, 19.199], [4.347, 7.626, 24.311], [1.762, 5.876, 23.223], [8.451, 9.382, 24.747], [2.765, 5.863, 19.564], [0.389, 5.883, 24.695], [7.014, 2.382, 23.226], [4.21, 5.868, 20.984], [0.65, 0.658, 18.658], [6.748, 9.295, 21.064], [3.966, 4.251, 19.009], [6.753, 5.884, 21.114], [9.181, 7.499, 19.073], [9.487, 5.892, 20.992], [8.484, 2.076, 17.475], [8.451, 2.381, 24.755], [5.638, 5.88, 24.687], [0.39, 2.378, 24.698], [2.879, 4.127, 22.938], [8.495, 9.778, 17.441], [8.344, 5.19, 15.16], [2.293, 6.92, 14.835], [9.179, 4.281, 19.089], [0.455, 10.271, 11.137], [2.726, 2.137, 17.249], [1.846, 0.558, 17.065], [5.552, 0.842, 16.461], [1.522, 2.863, 14.32], [9.616, 0.7, 17.246], [5.886, 7.604, 11.266], [5.472, 0.284, 11.842], [0.394, 0.552, 15.967], [9.124, 9.77, 14.138]]}, "structure_after_r2SCAN": {"cell_angstrom": [10.5, 10.5, 30.0], "elements": "Si Si O O O O O Si O O Si O O O Si O O O Si O O Si Si O O O O Si O O O O Si O Si O Si O Si O O O O O Si O Si Si Si O O Si Si O O O O O O Si O O O O O Si O Si Si O Si O O O O Hf O Hf Hf Hf O O O O O O Hf Hf Hf O O O Hf Hf Hf O O O O O Hf O O O O Hf Hf O O Hf O Hf O O O Hf Hf O O O Hf Hf O O Hf O Hf Hf O Hf O Hf O O O O O O O O O O O O O Cs Cs O O O Ga Cs Cs Ga Cs O O Cs", "tags": "00011101010000001100100100011011000111101101111110000000010110110001011022212212211211211212211211212222111122221212121212111122212211111111222211111111111111", "positions_angstrom": [[7.484, 8.54, 6.21], [7.099, 0.85, 6.198], [1.597, 6.34, 5.867], [7.614, 1.64, 12.595], [5.513, 4.377, 12.128], [8.261, 10.237, 11.35], [4.735, 9.194, 8.876], [1.874, 9.452, 11.486], [6.748, 2.186, 5.332], [9.88, 2.458, 11.486], [2.865, 2.581, 6.334], [6.34, 3.605, 7.442], [8.898, 7.745, 6.256], [1.711, 3.65, 5.898], [1.023, 4.974, 6.509], [5.766, 0.5, 7.098], [2.985, 4.82, 12.88], [8.007, 4.171, 11.97], [5.43, 6.338, 5.973], [4.28, 2.982, 5.694], [6.642, 2.417, 10.495], [6.027, 9.98, 8.348], [9.657, 0.68, 8.028], [9.26, 3.034, 14.094], [5.428, 6.012, 7.588], [2.886, 7.628, 7.824], [1.308, 4.886, 8.111], [3.92, 3.947, 11.997], [1.013, 6.358, 10.575], [9.919, 5.189, 6.317], [6.677, 0.172, 9.618], [10.147, 6.397, 13.072], [6.574, 5.019, 8.225], [10.076, 2.051, 8.823], [5.82, 3.424, 5.901], [1.562, 2.809, 10.174], [6.966, 0.884, 11.146], [3.882, 2.34, 12.495], [0.247, 7.119, 11.835], [6.456, 7.503, 5.543], [3.694, 1.254, 10.113], [9.97, 4.495, 9.758], [7.07, 8.876, 7.758], [1.392, 8.216, 12.409], [6.672, 3.912, 11.091], [6.562, 4.938, 9.822], [8.751, 2.836, 12.619], [4.062, 0.961, 11.676], [9.553, 9.63, 10.603], [3.097, 2.569, 7.934], [2.08, 8.963, 5.738], [1.762, 10.338, 6.568], [2.645, 7.499, 6.219], [8.332, 1.097, 7.218], [2.472, 10.2, 8.012], [7.482, 9.965, 5.398], [10.321, 6.966, 8.268], [2.58, 8.753, 10.216], [4.007, 6.961, 5.53], [0.423, 5.72, 9.22], [2.96, 10.383, 12.229], [2.395, 1.121, 5.814], [9.481, 9.933, 9.032], [3.818, 3.859, 10.317], [0.201, 0.15, 6.898], [9.241, 6.435, 7.146], [7.943, 5.784, 7.838], [10.471, 2.972, 10.079], [3.154, 8.936, 8.746], [9.609, 8.07, 11.042], [3.038, 2.653, 9.55], [5.884, 4.93, 5.245], [7.377, 3.058, 21.974], [7.38, 6.559, 21.967], [9.905, -0.435, 22.168], [1.863, 6.576, 19.812], [9.902, 6.563, 22.165], [6.121, -0.442, 23.551], [7.07, -0.434, 19.837], [11.371, 3.061, 23.563], [4.651, 6.556, 22.158], [4.516, 8.5, 16.475], [6.031, 1.384, 20.032], [2.13, -0.428, 21.969], [6.039, 8.253, 19.983], [5.43, -0.408, 18.493], [6.122, 3.057, 23.556], [9.683, 1.478, 18.502], [4.6, 8.137, 18.437], [7.411, 1.311, 23.931], [8.521, 1.396, 20.309], [2.126, 3.059, 21.98], [11.371, 6.562, 23.552], [9.814, 4.801, 18.799], [1.843, 3.045, 19.83], [4.971, 1.304, 23.985], [3.281, 8.344, 20.209], [11.236, 1.144, 19.775], [2.162, 8.313, 23.914], [8.446, 3.128, 18.268], [3.539, 8.309, 22.446], [2.129, 6.558, 21.969], [4.655, -0.438, 22.16], [4.972, 8.307, 23.972], [3.251, 4.828, 20.352], [1.986, -0.456, 19.901], [7.133, 3.064, 19.857], [8.45, 6.456, 18.269], [10.221, 4.817, 23.984], [11.374, -0.437, 23.554], [7.382, -0.431, 21.972], [3.535, 1.309, 22.459], [3.216, 6.459, 18.338], [7.41, 8.31, 23.918], [3.209, 3.184, 18.389], [8.787, 4.811, 22.456], [4.559, 1.509, 18.523], [9.902, 3.062, 22.177], [5.728, 6.434, 18.246], [4.972, 4.812, 23.982], [7.122, 6.55, 19.849], [8.79, 8.313, 22.455], [3.268, 1.268, 20.218], [11.219, 8.475, 19.746], [9.648, 8.124, 18.477], [8.563, -0.441, 18.427], [6.12, 6.556, 23.546], [3.534, 4.806, 22.459], [10.224, 8.312, 23.983], [4.533, 4.815, 18.781], [2.161, 4.814, 23.93], [8.787, 1.313, 22.461], [5.98, 4.803, 20.193], [2.55, -0.507, 17.95], [8.516, 8.219, 20.305], [5.729, 3.167, 18.238], [8.522, 4.803, 20.341], [10.95, 6.406, 18.332], [11.255, 4.805, 20.233], [10.436, 0.905, 16.786], [10.223, 1.311, 23.99], [7.41, 4.81, 23.923], [2.163, 1.308, 23.933], [4.651, 3.058, 22.174], [10.439, 8.588, 16.737], [8.057, 5.652, 14.71], [2.168, 6.799, 14.961], [10.95, 3.194, 18.327], [0.5, 10.261, 11.126], [4.349, 1.204, 16.538], [3.696, -0.426, 16.183], [7.053, 1.774, 15.546], [1.688, 2.708, 14.721], [11.559, -0.502, 16.645], [6.082, 7.684, 11.228], [5.537, 0.313, 11.862], [2.166, -0.445, 15.217], [9.643, 9.957, 13.994]]}, "run_times": ["melt and quench of 2 cells with the learned potential PET-MAD, 64 runs (158 atoms): 3,193 to 6,081 s each on 4 vCPUs (AMD EPYC).", "r²SCAN relaxation, 125 runs (158 atoms): 126 to 1,366 s each on 16 vCPUs (AMD EPYC, Intel Xeon).", "HSE06 single point, 4 runs (158 atoms): 643 to 978 s each on 16 vCPUs (AMD EPYC, Intel Xeon)."]}